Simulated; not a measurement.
{"formula": "CrVMoO6", "space_group": "P4_2nm", "property": "relaxed structure and formation energy", "method": {"name": "r²SCAN+U (U = 1 eV on Cr, 1 eV on V and 2.7 eV on Mo)", "program": "dft", "known_error": "On oxides and halides with a U in our tests, it missed measured formation enthalpies by 0.03 eV per atom and volumes by 1% on average. Its competing phases and elements may have used any of our builds. Put on one zero, their energies agreed within 0.13 meV per atom in nine of ten, but about one magnetic run in fifty ended in another state."}, "notes": ["A learned potential took the relaxation's first steps, and DFT finished it. No distortion of lower symmetry was looked for, except any that an order of spins or orbitals brings, so the crystal may be unstable against one.", "The hull is built from a list of measured and predicted phases of these elements, in the same method. Most of those were relaxed by a learned potential and then loosely by DFT, which in a few left the potential's cell as it was.", "The energies of the metals with a U, and of O₂, F₂ and Cl₂, each have a shift that is fitted to measured formation enthalpies.", "A label such as O1 counts that element's sites, in the structure's order.", "The formation energy is relative to Cr's fitted energy, V's fitted energy, Mo's fitted energy and O₂'s fitted energy.", "Our list of phases has no other structure of this formula, so none was compared.", "The gap in r²SCAN+U may be too narrow, but a U on Mo or W can also open a gap in a crystal that is really a metal.", "r²SCAN+U can choose the wrong magnetic order, or give one to a crystal that really has none."], "caution": "Some of these results are doubtful; see the notes after them.", "values": {"formation_energy_eV_per_atom": -2.262, "energy_above_hull_meV_per_atom": 0, "band_gap_eV": 0.58, "gap_is_direct": false, "least_direct_gap_eV": 0.64, "density_g_per_cm3": 5.27, "volume_Å3_per_atom": 10.32, "magnetic_order": "ferromagnetic", "kind_of_order_is_decided_in_this_method": true, "net_moment_μB_per_formula_unit": 5.0, "dimensions_of_bonding": 3, "is_polar": true, "nearest_neighbours_Å": {"V–O": 1.89, "Mo–O": 1.92, "Cr–O": 1.95}, "neighbours": {"Cr": "6 O (2 at 1.95 and 4 at 1.99 Å) [CrO₆ octahedron, angles 79 to 100°]", "V": "6 O (2 at 1.89, 2 at 1.93 and 2 at 1.99 Å) [VO₆ octahedron, angles 80 to 100°]", "Mo": "6 O (2 at 1.92, 2 at 1.97 and 2 at 2.02 Å) [MoO₆ octahedron, angles 78 to 101°]", "O1": "1 V at 1.93 Å, 1 Cr at 1.95 Å and 1 Mo at 1.97 Å", "O2": "1 Mo at 1.92 Å, 1 V at 1.99 Å and 1 Cr at 1.99 Å", "O3": "1 V at 1.89 Å, 1 Cr at 1.99 Å and 1 Mo at 2.02 Å"}, "shortest_distances_of_other_pairs_Å": {"V–Mo": 3.0, "Cr–Mo": 3.06, "Cr–V": 3.06}, "lowest_mixture_of_other_formulas": [{"formula": "CrVO4", "space_group": "Cmcm", "share_of_atoms": 0.667, "formation_energy_eV_per_atom": -2.367, "structure_is_from": "the Materials Project"}, {"formula": "MoO2", "space_group": "P4_2/mnm", "share_of_atoms": 0.333, "formation_energy_eV_per_atom": -2.052, "structure_is_from": "the Materials Project"}], "energy_above_that_mixture_meV_per_atom": 0}, "structure": {"cell": {"a": 4.512, "c": 9.121}, "sites": [["Cr", "2a", 0, 0, 0], ["V", "2a", 0, 0, 0.3356], ["Mo", "2a", 0, 0, 0.665], ["O", "4c", 0.1946, 0.1946, 0.498], ["O", "4c", 0.1992, 0.1992, 0.1681], ["O", "4c", 0.2032, 0.2032, 0.8344]], "relaxed_in": "r²SCAN+U (U = 1 eV on Cr, 1 eV on V and 2.7 eV on Mo)", "before_relaxation": {"source": "a calculated one from the Alexandria database", "space_group": "P4_2nm", "cell": {"a": 4.593, "c": 9.27}, "sites": [["Cr", "2a", 0, 0, 0], ["V", "2a", 0, 0, 0.335], ["Mo", "2a", 0, 0, 0.6653], ["O", "4c", 0.1937, 0.1937, 0.4979], ["O", "4c", 0.1987, 0.1987, 0.1688], ["O", "4c", 0.2029, 0.2029, 0.8335]]}}, "notes_on_the_results": {"notes": ["Through its 6 O, Cr shares edges with 1 V and 1 Mo, and corners with 4 V and 4 Mo. Through its 6 O, V shares edges with 1 Cr and 1 Mo, and corners with 4 Cr and 4 Mo. Through its 6 O, Mo shares edges with 1 Cr and 1 V, and corners with 4 Cr and 4 V.", "The relaxed crystal is itself among the listed phases, one from Alexandria.", "The gap depends on the magnetic order: on the k-points of the final runs in r²SCAN+U, an order with opposed spins at +17.4 meV per Cr or V or Mo atom has a gap about 0.3 eV wider than the given order's.", "Occupations of the d shells' natural orbitals, out of 1 for each spin, with U = 1 eV on Cr and 2.7 eV on Mo and 1 eV on V: Cr, majority 0.98, 0.96, 0.94, 0.35, 0.30 and minority 0.23 × 2, 0.09 × 2, 0.07; V, majority 0.98, 0.38, 0.29, 0.28, 0.24 and minority 0.29, 0.27, 0.16, 0.15, 0.08; Mo, majority 0.96, 0.42, 0.40, 0.38, 0.36 and minority 0.37, 0.36, 0.26, 0.25, 0.15.", "The electrons with a U may settle in several states, and this is the lowest that a search found in this cell.", "The band gap is indirect, from M to a point near k = (0.24, 0.24, 0). Both edges of the gap belong to the majority spin. The least direct gap within one spin lies at a point near k = (0.24, 0.24, 0). Here k is in the reciprocal axes of the conventional cell."]}, "run_times": {"relaxation_and_ground_state": ["The learned potential PET-OMat, first guess at the structure, which DFT may not use (18 atoms): 10 s on 4 vCPUs (AMD EPYC).", "r²SCAN+U single point, 16 runs (18 atoms): from 13 s (100 k-points, light settings) to 34 s (100 k-points, spin-polarised, light settings) on 4 vCPUs (AMD EPYC), summing to 6.5 min.", "r²SCAN+U single point, 22 runs (spin-polarised): from 10 s (36 atoms, 75 k-points, light settings) to 44 s (72 atoms, 32 k-points, light settings) on 16 vCPUs (AMD EPYC), summing to 7.2 min.", "r²SCAN+U search for the lowest filling of the orbitals, 2 runs (18 atoms, 16 k-points, spin-polarised, light settings): 15 s to 1.9 min each on 4 vCPUs (AMD EPYC).", "r²SCAN+U relaxation, 3 runs (spin-polarised): from 17 s (18 atoms, 100 k-points, 6 steps) to 28 s (36 atoms, 32 k-points, 7 steps) on 16 vCPUs (AMD EPYC), summing to 71 s.", "r²SCAN+U single point with band energies, 2 runs (18 atoms, 192 k-points, spin-polarised): 19 s (bands at 26 k-points) and 23 s (bands at 72 k-points) on 16 vCPUs (AMD EPYC).", "Together these used 3.0 vCPU-hours."]}}